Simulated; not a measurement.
{"formula": "Sc5MgAg6", "space_group": "Immm", "property": "relaxed structure and formation energy", "method": {"name": "r²SCAN", "program": "dft", "known_error": "On alloys and other crystals with few anions or none in our tests, it missed measured formation enthalpies by 0.05 eV per atom and volumes by 1.5% on average. Its competing phases and elements may have used any of our builds. Put on one zero, their energies agreed within 0.13 meV per atom in nine of ten, but about one magnetic run in fifty ended in another state."}, "notes": ["A learned potential took the relaxation's first steps, and DFT finished it. No distortion of lower symmetry was looked for, except any that an order of spins or orbitals brings, so the crystal may be unstable against one.", "The hull is built from a list of measured and predicted phases of these elements, in the same method. Most of those were relaxed by a learned potential and then loosely by DFT, which in a few left the potential's cell as it was.", "In our tests the cohesive energies of 22 transition metals missed by 0.4 eV per atom on average, and a compound carries its elements' errors in proportion.", "The states at the Fermi level are averaged over about 0.1 eV.", "A label such as Sc1 counts that element's sites, in the structure's order.", "The formation energy is relative to hcp Sc (ferromagnetic in r²SCAN, unlike the real metal; the moments lower that metal by about 40 meV per Sc atom), hcp Mg and fcc Ag.", "Our list of phases has no other structure of this formula, so none was compared."], "structure": {"cell": {"a": 4.802, "b": 6.807, "c": 14.423}, "sites": [["Sc", "2a", 0, 0, 0], ["Sc", "4i", 0, 0, 0.3344], ["Sc", "4j", 0.5, 0, 0.1681], ["Mg", "2d", 0.5, 0, 0.5], ["Ag", "4h", 0, 0.2537, 0.5], ["Ag", "8l", 0, 0.2468, 0.1671]], "relaxed_in": "r²SCAN", "before_relaxation": {"source": "a calculated one from the Alexandria database", "space_group": "Immm", "cell": {"a": 4.83, "b": 6.836, "c": 14.522}, "sites": [["Sc", "2a", 0, 0, 0], ["Sc", "4i", 0, 0, 0.3336], ["Sc", "4j", 0.5, 0, 0.1679], ["Mg", "2d", 0.5, 0, 0.5], ["Ag", "4h", 0, 0.2515, 0.5], ["Ag", "8l", 0, 0.2476, 0.1669]]}}, "values": {"formation_energy_eV_per_atom": -0.256, "energy_above_hull_meV_per_atom": 9, "cohesive_energy_eV_per_atom": 3.51, "band_gap_eV": 0.0, "states_at_fermi_level_per_eV_per_atom": 0.69, "unenhanced_sommerfeld_coefficient_mJ_per_K2_per_mol_of_atoms": 1.62, "density_g_per_cm3": 6.31, "volume_Å3_per_atom": 19.64, "magnetic_order": "none", "dimensions_of_bonding": 3, "is_polar": false, "nearest_neighbours_Å": {"Sc–Ag": 2.93, "Mg–Ag": 2.96}, "neighbours": {"Sc1": "8 Ag (4 at 2.93 and 4 at 2.94 Å), 2 Mg at 3.40 Å and 4 Sc at 3.41 Å", "Sc2": "8 Ag (2 at 2.94, 2 at 2.95 and 4 at 2.96 Å), 2 Mg at 3.39 Å and 4 Sc (2 at 3.39 and 2 at 3.40 Å)", "Sc3": "8 Ag (4 at 2.93, 2 at 2.94 and 2 at 2.95 Å) and 6 Sc (2 at 3.39, 2 at 3.40 and 2 at 3.41 Å)", "Mg": "8 Ag at 2.96 Å and 6 Sc (4 at 3.39 and 2 at 3.40 Å)", "Ag1": "6 Sc (2 at 2.93 and 4 at 2.95 Å), 2 Mg at 2.96 Å and 6 Ag (1 at 3.35, 4 at 3.40 and 1 at 3.45 Å)", "Ag2": "7 Sc (2 at 2.93, 3 at 2.94 and 2 at 2.96 Å), 1 Mg at 2.96 Å and 6 Ag at 3.36 to 3.45 Å"}, "lowest_mixture_of_other_formulas": [{"formula": "ScAg", "space_group": "Pm-3m", "share_of_atoms": 0.667, "formation_energy_eV_per_atom": -0.266, "structure_is_from": "the Materials Project"}, {"formula": "ScMgAg2", "space_group": "Fm-3m", "share_of_atoms": 0.333, "formation_energy_eV_per_atom": -0.263, "structure_is_from": "the Materials Project"}], "energy_above_that_mixture_meV_per_atom": 9}, "notes_on_the_results": {"notes": ["The relaxed crystal is itself among the listed phases, one from Alexandria.", "No lower state came from starting with parallel or opposed spins."]}, "run_times": {"relaxation_and_ground_state": ["The learned potential PET-MAD, first guess at the structure, which DFT may not use (12 atoms): 16 s on 4 vCPUs (AMD EPYC).", "r²SCAN single point, 10 runs (12 atoms): from 11 s (135 k-points, light settings) to 29 s (135 k-points, spin-polarised, light settings) on 4 vCPUs (AMD EPYC), summing to 3.4 min.", "r²SCAN single point (12 atoms, 432 k-points): 11 s on 16 vCPUs (AMD EPYC).", "r²SCAN relaxation, 2 runs (12 atoms, 4 steps): 12 s (160 k-points) and 19 s (432 k-points) on 16 vCPUs (AMD EPYC).", "r²SCAN single point with band energies (12 atoms, 192 k-points, bands at 175 k-points): 18 s on 16 vCPUs (AMD EPYC).", "Together these used 31 vCPU-minutes."]}}